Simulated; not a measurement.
{"material": "amorphous Hf₅₉Zr₂₄Al₁₇ oxide", "family": "amorphous high-κ oxides", "design": {"base": "Hf", "second": "Al", "second_percent": 17, "third": "Zr", "third_percent": 24, "fourth": null, "fourth_percent": 0, "nitrogen": 0}, "nominal_atomic_percent": {"Al": 5.83, "Hf": 20.24, "O": 65.69, "Zr": 8.23}, "method": "One cell of this glass, which learned potentials quenched from the melt and DFT then relaxed. One cell's values scatter about the glass's. Springs kept the hot anions from pairing. So fast a quench leaves more disorder than a real glass has, and the composition may really crystallise or unmix. VASP then calculated the cells in r²SCAN+rVV10 at one k-point, without spin. A cell counts as relaxed if no force is over 0.15 eV/Å. A learned potential proposes how the ions follow a strain or a field, and directions in which it slides are pinned. That can leave one cell's modulus a fifth too high. The moduli are Voigt's averages, an upper bound. Neighbours are counted within 1.32 times the cation's usual distance to its three nearest anions, and their means are over the cations. The mean bond length averages each kind of bond's median. The formation energy is from the elements' crystals and molecules, whose runs had their own cutoff and k-meshes, with no correction. The electrons' responses are plain r²SCAN's. The spectrum is of independent electrons on a finer mesh, with the empty bands raised by HSE06's shift. Tauc's line is fitted where α is 30,000 to 200,000 per cm, and no gap is given where it ends well below the cells' lowest transitions. The index is at 633 nm, from ε∞ in a finite field, with that spectrum's dispersion.", "check_against_measurements": {"summary": "Against measurements on dense films and bulk glasses of oxides and oxynitrides, this method's mean error, and its root-mean-square error in a change, were: density 1% low and 5% (45 cases); Young's modulus 18% low and 21% (29 cases); index 1% high and 3% (34 cases); dielectric constant κ 3% low and 37% (76 cases); Tauc gap 13% low and 23% (31 cases, and 1 with no value). Over amorphous materials of all sorts, they were 1% high and 2% for 50 bond lengths, and 1% high and 13% for 53 coordination numbers. No formation energy or thermal conductivity was compared.", "properties": {"density": {"bar": "met", "least_change_taken_as_resolved": "12%"}, "Young's modulus": {"bar": "missed, with an error in a change of 21% (23% among films), against a bar of 11% and 64% for predicting no change", "least_change_taken_as_resolved": "26%"}, "refractive index": {"bar": "missed, with an error in a change of 4.1% among films, against a bar of 3.5% and 19% for predicting no change", "least_change_taken_as_resolved": "7%"}, "dielectric constant κ": {"bar": "missed, with an error in a change of 37% (45% among films), against a bar of 15% and 90% for predicting no change", "least_change_taken_as_resolved": "57%"}, "Tauc gap": {"bar": "missed, with an error in a change of 23%, against a bar of 9% and 39% for predicting no change", "least_change_taken_as_resolved": "26%"}, "mean bond length": {"bar": "missed, with an error in a change of 2.7% among films, against a bar of 2% and 22% for predicting no change", "least_change_taken_as_resolved": "4%"}, "mean coordination number": {"bar": "missed, with an error in a change of 13% (15% among films), against a bar of 10% and 69% for predicting no change", "least_change_taken_as_resolved": "17%"}}}, "atoms_in_the_cell": {"Al": 6, "Hf": 20, "O": 65, "Zr": 8}, "density_g_per_cm3": 7.665, "youngs_modulus_gpa": 140.692, "mean_coordination": 6.265, "mean_bond_length_angstrom": 2.073, "formation_energy_ev_per_atom": -3.625, "bulk_modulus_gpa": 129.563, "shear_modulus_gpa": 53.332, "failures": [], "structure_from_the_learned_potential": {"cubic_cell_side_angstrom": 10.625, "positions_angstrom": {"Al": [[9.714, 5.425, 0.916], [9.946, 4.714, 8.95], [3.309, 8.165, 5.888], [9.467, 9.907, 0.551], [8.422, 4.216, 3.675], [3.92, 8.055, 0.928]], "Hf": [[9.93, 1.461, 3.454], [1.594, 7.213, 3.389], [6.585, 7.604, 9.682], [1.817, 3.629, 2.311], [0.538, 1.345, 8.337], [4.01, 5.101, 9.978], [3.539, 9.67, 8.526], [6.65, 10.508, 1.95], [1.021, 7.518, 0.034], [4.278, 2.56, 7.502], [8.318, 1.458, 6.333], [0.301, 9.431, 5.471], [8.658, 6.369, 6.679], [5.25, 5.654, 6.75], [9.589, 2.466, 0.552], [5.456, 10.415, 5.902], [7.073, 3.795, 9.316], [2.239, 2.032, 5.191], [5.259, 8.096, 3.674], [6.426, 5.667, 1.981]], "O": [[9.015, 0.73, 8.162], [0.691, 1.719, 1.846], [3.624, 4.65, 7.988], [8.59, 5.467, 2.354], [0.481, 9.422, 1.336], [8.243, 9.1, 1.786], [2.36, 2.021, 7.264], [3.248, 1.206, 1.376], [10.468, 8.274, 3.823], [0.425, 10.061, 7.382], [0.023, 3.104, 9.252], [6.621, 4.289, 3.574], [1.217, 0.422, 4.552], [5.714, 0.57, 0.224], [5.926, 5.644, 8.746], [6.903, 6.175, 5.953], [10.439, 0.716, 10.283], [7.162, 10.282, 7.044], [3.226, 8.318, 3.994], [0.686, 2.937, 4.053], [4.202, 1.512, 5.544], [10.404, 2.236, 6.638], [1.894, 4.182, 5.99], [10.306, 8.75, 9.735], [6.623, 1.474, 5.204], [4.885, 0.667, 7.975], [9.297, 5.415, 4.885], [7.079, 7.224, 3.499], [7.441, 6.879, 0.672], [5.405, 9.117, 9.08], [8.01, 7.475, 8.305], [4.759, 6.44, 2.611], [9.266, 0.177, 4.952], [3.406, 9.886, 6.46], [1.498, 7.703, 5.69], [7.914, 9.654, 9.925], [8.842, 0.702, 1.693], [5.202, 3.801, 6.107], [9.426, 8.24, 6.363], [0.261, 4.123, 1.157], [8.832, 2.892, 4.88], [4.774, 6.875, 10.577], [1.627, 5.295, 3.38], [7.724, 2.069, 10.213], [8.956, 2.975, 2.476], [3.629, 6.307, 5.866], [5.923, 1.795, 2.464], [5.197, 8.993, 1.718], [5.217, 8.362, 5.715], [10.563, 6.856, 1.684], [3.392, 2.92, 3.635], [4.906, 2.999, 9.427], [6.036, 10.024, 3.859], [3.243, 3.925, 0.83], [2.243, 0.55, 9.29], [8.447, 4.654, 7.935], [5.896, 4.292, 0.58], [3.068, 7.809, 7.789], [8.702, 4.326, 10.473], [2.243, 6.109, 9.554], [0.068, 5.492, 7.36], [2.816, 9.018, 10.458], [10.312, 6.101, 9.967], [6.91, 2.38, 7.792], [2.446, 7.336, 1.572]], "Zr": [[10.587, 4.023, 5.729], [9.184, 9.268, 8.156], [4.767, 2.298, 0.842], [5.408, 2.759, 4.242], [2.127, 5.977, 7.33], [8.888, 7.563, 2.786], [6.775, 0.557, 9.034], [1.696, 0.226, 0.618]]}}, "structure_relaxed_by_dft": {"cubic_cell_side_angstrom": 10.602, "positions_angstrom": {"Al": [[9.678, 5.412, 0.91], [9.925, 4.708, 8.923], [3.312, 8.141, 5.879], [9.45, 9.87, 0.559], [8.375, 4.207, 3.66], [3.947, 7.922, 1.029]], "Hf": [[9.91, 1.446, 3.437], [1.573, 7.177, 3.4], [6.581, 7.591, 9.668], [1.805, 3.596, 2.301], [0.56, 1.341, 8.324], [3.999, 5.089, 9.933], [3.554, 9.62, 8.541], [6.631, 10.499, 1.948], [1.022, 7.494, 0.036], [4.296, 2.573, 7.481], [8.304, 1.463, 6.326], [0.308, 9.419, 5.466], [8.644, 6.37, 6.66], [5.231, 5.685, 6.724], [9.567, 2.459, 0.545], [5.443, 10.397, 5.929], [7.057, 3.793, 9.279], [2.213, 2.043, 5.209], [5.259, 8.124, 3.675], [6.403, 5.674, 1.967]], "O": [[8.996, 0.752, 8.155], [0.695, 1.708, 1.849], [3.638, 4.642, 7.944], [8.544, 5.442, 2.337], [0.476, 9.378, 1.346], [8.227, 9.079, 1.812], [2.369, 2.012, 7.282], [3.235, 1.232, 1.371], [10.444, 8.258, 3.833], [0.418, 10.047, 7.375], [0.029, 3.098, 9.227], [6.568, 4.3, 3.549], [1.201, 0.432, 4.533], [5.716, 0.587, 0.23], [5.935, 5.62, 8.714], [6.897, 6.159, 5.921], [10.434, 0.707, 10.268], [7.169, 10.245, 7.046], [3.216, 8.296, 3.991], [0.668, 2.933, 4.049], [4.187, 1.52, 5.556], [10.413, 2.207, 6.598], [1.88, 4.148, 5.992], [10.299, 8.734, 9.707], [6.599, 1.464, 5.223], [4.872, 0.661, 7.965], [9.273, 5.423, 4.841], [7.027, 7.184, 3.486], [7.441, 6.869, 0.679], [5.444, 9.122, 9.042], [8.004, 7.452, 8.287], [4.713, 6.58, 2.435], [9.244, 0.185, 4.954], [3.39, 9.861, 6.461], [1.492, 7.682, 5.717], [7.911, 9.621, 9.931], [8.833, 0.697, 1.686], [5.217, 3.822, 6.087], [9.394, 8.244, 6.336], [0.252, 4.112, 1.154], [8.781, 2.917, 4.898], [4.762, 6.873, 10.48], [1.615, 5.26, 3.381], [7.715, 2.071, 10.183], [8.933, 2.965, 2.48], [3.605, 6.277, 5.791], [5.91, 1.798, 2.469], [5.199, 9.008, 1.706], [5.211, 8.333, 5.727], [10.514, 6.831, 1.692], [3.368, 2.903, 3.641], [4.891, 3.006, 9.41], [6.009, 10.025, 3.871], [3.242, 3.938, 0.837], [2.245, 0.507, 9.277], [8.44, 4.62, 7.886], [5.887, 4.303, 0.565], [3.161, 7.745, 7.761], [8.681, 4.323, 10.432], [2.226, 6.078, 9.501], [0.053, 5.504, 7.328], [2.845, 8.944, 10.461], [10.286, 6.09, 9.942], [6.853, 2.371, 7.771], [2.398, 7.286, 1.582]], "Zr": [[10.533, 4.021, 5.712], [9.159, 9.259, 8.133], [4.763, 2.318, 0.846], [5.382, 2.75, 4.253], [2.12, 5.956, 7.291], [8.864, 7.531, 2.803], [6.763, 0.547, 9.018], [1.712, 0.189, 0.625]]}}, "run_times": ["melt and quench on the learned potential PET-MAD-S 1.6 (with VASP's single points, to correct its pressure), 6 runs (97 to 99 atoms): 3,687 to 8,192 s each on 4 vCPUs (AMD EPYC, Intel Xeon).", "r²SCAN+rVV10 relaxation in VASP, 6 runs (97 to 99 atoms): 300 to 672 s each on 16 vCPUs (AMD EPYC, Intel Xeon).", "r²SCAN response to a field in VASP, 4 runs (99 atoms): 1,067 to 2,397 s each on 16 vCPUs (AMD EPYC, Intel Xeon).", "r²SCAN+rVV10 force constants in VASP, 4 runs (99 atoms): 505 to 937 s each on 16 vCPUs (AMD EPYC, Intel Xeon).", "r²SCAN+rVV10 elastic constants in VASP, 6 runs (97 to 99 atoms): 1,021 to 1,464 s each on 16 vCPUs (AMD EPYC, Intel Xeon).", "HSE06 levels in VASP, 4 runs (99 atoms): 231 to 300 s each on 16 vCPUs (AMD EPYC).", "r²SCAN optical spectrum in VASP, 4 runs (99 atoms): 561 to 799 s each on 16 vCPUs (AMD EPYC, Intel Xeon)."]}